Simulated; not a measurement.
{"formula": "Hg2TeSe", "space_group": "P-4m2", "property": "Bader charges", "method": {"name": "r²SCAN+rVV10, with Bader's analysis of the density", "program": "our DFT code", "known_error": "In our tests on over 100 crystals, our DFT code's and VASP's mean charges of an element differed by 0.01 e in the median, and by about 0.3 e at most, in perchlorates, where our DFT code's match a calculation with all the electrons."}, "notes": ["A Bader charge is not an oxidation state: in a salt it's usually smaller, and in an alloy it also counts how the atoms share the space.", "Our own script averages the atoms' charges, and gives any maximum of the density on a bond between two like atoms of a non-metal or metalloid to those atoms.", "Electrons between the atoms, as in an electride, count as an atom's unless the density has a maximum there.", "The values leave out spin–orbit coupling."], "caution": "The crystal's structure or ground state is in some doubt; see the notes after the results.", "values": {"mean_charges_e": {"Hg": 0.3, "Te": -0.15, "Se": -0.44}, "mean_basin_volumes_Å3": {"Hg": 28.7, "Te": 38.4, "Se": 31.5}}, "structure": {"cell": {"a": 4.49, "c": 6.313}, "sites": [["Hg", "2g", 0, 0.5, 0.2657], ["Te", "1a", 0, 0, 0], ["Se", "1c", 0.5, 0.5, 0.5]], "relaxed_in": "r²SCAN+rVV10", "starting_structure": "a calculated one from the Open Quantum Materials Database"}, "ground_state": {"method": "r²SCAN+rVV10", "program": "our DFT code", "energy_above_hull_meV_per_atom": 24, "magnetic_order": "none"}, "notes_on_the_results": {"notes": ["The remaining notes are on the crystal's structure and ground state.", "Another structure of this formula, one from Alexandria in space group I-42d, lies 7 meV per atom below the crystal.", "The ground state's bands, in r²SCAN+rVV10, touch or overlap only slightly, and that functional can close a real gap."]}, "run_times": {"this_property": ["Our DFT code, r²SCAN+rVV10 single point with Bader charges (4 atoms, 1,694 k-points): 38 s on 4 vCPUs (AMD EPYC)."]}}